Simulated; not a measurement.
{"formula": "CePtSb", "space_group": "F-43m", "property": "refractive index and optical absorption", "method": {"name": "r²SCAN+rVV10 by independent particles, moved to HSE06's gap, without excitons, local fields, phonons or spin–orbit coupling", "program": "dft", "known_error": "We have no test on magnets, and in our tests on 54 other crystals with direct gaps over 1.2 eV, it missed the refractive index measured below the gap by 3% on average."}, "notes": ["Spin–orbit coupling, which is left out, splits a partly filled f shell, and may change the gap and this spectrum markedly.", "The onsets share the error of HSE06's gap. We have no test on such magnets, and in our tests on 44 magnetic insulators of 3d metals HSE06 missed the measured gap by 0.7 eV on average.", "The remaining notes are on the crystal's structure and ground state.", "r²SCAN leaves the 4f electron of trivalent Ce at the Fermi level, which can make an insulator a metal. A partly filled 4f shell has several states in r²SCAN, and a calculation can end in one that is up to 0.1 eV per atom above the lowest.", "r²SCAN+rVV10 can choose the wrong magnetic order, or give one to a crystal that really has none."], "caution": "Some of these results are doubtful; see the notes after them.", "values": {"refractive_index_at_long_wavelengths": 4.16, "electronic_permittivity": 17.3, "refractive_index_at_589_nm": 4.89, "abbe_number": null, "onset_of_direct_absorption_at_1_per_μm_eV": 1.03, "onset_above_band_gap_eV": 0.14, "onset_of_direct_absorption_at_10_per_μm_eV": 1.1, "direct_absorption_at_589_nm_per_μm": 23, "efficiency_of_an_ideal_solar_cell_0.5_μm_thick_by_direct_absorption_percent": 26.0}, "structure": {"cell": {"a": 6.729}, "sites": [["Ce", "4a", 0, 0, 0], ["Pt", "4c", 0.25, 0.25, 0.25], ["Sb", "4b", 0.5, 0.5, 0.5]], "relaxed_in": "r²SCAN+rVV10", "starting_structure": "a calculated one, made by putting other elements into a structure from the Materials Project or the Crystallography Open Database and relaxing it with the learned potential PET-OMat"}, "ground_state": {"method": "r²SCAN+rVV10", "program": "dft", "energy_above_hull_meV_per_atom": 14, "magnetic_order": "ferromagnetic", "kind_of_order_is_decided_in_this_method": false}, "notes_on_the_results": {"notes": ["Every transition is moved up by 0.71 eV, which makes the least direct gap 1.03 eV, as in HSE06. The band gap in HSE06 is 0.90 eV, and without a phonon or the flip of a spin nothing is absorbed between the two.", "The transition across r²SCAN+rVV10's least direct gap, at X, is weak: its Kane energy 2|p|²/m is 0.22 eV, as a mean over polarisations. The first transition at that point whose mean Kane energy is 1 eV or more lies 1.44 eV higher. But absorption is strong just above that gap, so the transition across the least direct gap doesn't describe the edge.", "Up to 8 eV, the mean ε₂, smoothed by 0.1 eV, has 5 peaks, of which the lowest in energy and the most prominent are 8.5 at 1.2 eV, 28 at 2.6 eV, 14 at 3.4 eV and 15 at 4.9 eV.", "Light of 589 nm lies above the direct gap, so the index there is the real part of a complex one, which we haven't tested and which can change fast with the wavelength. The index rises by 1.0791 from 656 to 486 nm, for an Abbe number of 3.6, which doesn't count, since the crystal absorbs at or near those wavelengths.", "Sunlight (AM1.5G) offers 52.1 mA/cm² above the band gap of 0.90 eV, of which a film 500 nm thick on a mirror, with no reflection at its front, absorbs 46.4 by direct transitions. With only the radiative loss of a perfect absorber with that gap, a film's efficiency would be 26.0%. That is as uncertain as the absorption near the edge.", "The shift exceeds the gap that it corrects, so the strength of the absorption near the edge is uncertain. Where that absorption is strong, the index is uncertain too, even at long wavelengths. In a magnet one shift for all transitions is crude, and those within an ion's own shell, which colour many such crystals, are missing. If p, d or f levels of Pt and Sb form a band edge, spin–orbit coupling mixes them, which can brighten a weak or forbidden transition, though not one that parity forbids. r²SCAN+rVV10 misplaces the f levels of Ce, so the transitions from or to them are unreliable.", "The remaining notes are on the crystal's structure and ground state.", "The crystal lies 14 meV per atom above another structure of this formula, one built by analogy with a form of NdPtSb, in space group P6_3mc.", "The magnetic order is undecided, since the lowest states are too close to rank with confidence.", "The gap depends on the order: in r²SCAN+rVV10 and on the same k-points, another state, with opposed spins and no net moment, has a gap that is 0.09 eV wider.", "In our tests on intermetallic compounds and pnictides of trivalent Ce, HSE06 closed so narrow a gap in about half, and widened it in most others. So the gap in r²SCAN+rVV10 can be too wide as well as too narrow, and the crystal may be a metal."]}, "run_times": {"this_property": ["HSE06 single point with band energies, 2 runs (3 atoms, 5×5×5 k-mesh, bands at 5 k-points, spin-polarised): 40 to 49 s each on 16 vCPUs (AMD EPYC).", "PBEsol+U single point, 2 runs (3 atoms, 3×3×3 k-mesh, spin-polarised): 3 to 4 s each on 4 vCPUs (Intel Xeon).", "PBEsol+U search for the lowest filling of the orbitals (3 atoms, 3×3×3 k-mesh, spin-polarised, light settings): 5 s on 4 vCPUs (Intel Xeon).", "r²SCAN+rVV10 single point with independent-particle optics, 2 runs (3 atoms, 8×8×8 k-mesh, spin-polarised): 30 s (1 k-point for the optics, 22 empty bands) and 1.9 min (32 empty bands, k·p interpolation between the k-points) on 4 vCPUs (Intel Xeon).", "Together these used 34 vCPU-minutes."]}}